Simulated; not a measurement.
{"formula": "Ba2ZnF6", "space_group": "I4/mmm", "property": "elastic stiffness", "method": {"name": "r²SCAN, from the stresses under strains of about 1% with the atoms relaxed, at 0 K", "program": "dft", "known_error": "In our tests of r²SCAN on semiconductors and insulators without moments, the bulk modulus was typically 6% from the measured one (167 crystals), and the shear modulus 4%, mostly too high (57)."}, "notes": ["The constants are the independent ones, in Voigt's notation, with x along a and y in the plane of a and b.", "The first three moduli are a polycrystal's, as Hill's means of Reuss's and Voigt's bounds, and they give the sound speeds and the Debye temperature. The hydrostatic bulk modulus is a single crystal's, in the limit of zero pressure. The minimum conductivity is Cahill's estimate of what vibrations alone would carry in the same solid fully disordered, at high temperature, and isn't the crystal's.", "An elastically stable crystal can still have unstable vibrations.", "The remaining notes are on the crystal's structure and ground state.", "The gap of a halide in r²SCAN is typically 25 to 35% too narrow, by our tests."], "structure": {"cell": {"a": 4.123, "c": 15.961}, "sites": [["Ba", "4e", 0, 0, 0.3496], ["Zn", "2a", 0, 0, 0], ["F", "4c", 0, 0.5, 0], ["F", "4d", 0, 0.5, 0.25], ["F", "4e", 0, 0, 0.1212]], "relaxed_in": "r²SCAN", "starting_structure": "a calculated one from the Materials Project"}, "values": {"bulk_modulus_GPa": 67.4, "shear_modulus_GPa": 30.5, "young_modulus_GPa": 79.5, "poisson_ratio": 0.3, "elastically_stable": true, "elastic_constants_GPa": {"C11": 128, "C12": 33.7, "C13": 52.1, "C33": 81.4, "C44": 33.9, "C66": 25.5}, "density_g_per_cm3": 5.56, "hydrostatic_bulk_modulus_GPa": 66.6, "bulk_modulus_bounds_GPa": [66.6, 68.1], "shear_modulus_bounds_GPa": [29.0, 32.0], "universal_anisotropy_index": 0.53, "bulk_over_shear_modulus": 2.21, "young_moduli_along_x_y_z_GPa": [94.7, 94.7, 47.8], "linear_compressibilities_along_x_y_z_per_TPa": [3.79, 3.79, 7.44], "longitudinal_sound_speed_km_per_s": 4.41, "transverse_sound_speed_km_per_s": 2.34, "mean_sound_speed_km_per_s": 2.62, "debye_temperature_K": 315, "minimum_lattice_thermal_conductivity_W_per_m_K": 0.83}, "ground_state": {"method": "r²SCAN", "program": "dft", "energy_above_hull_meV_per_atom": 4, "magnetic_order": "none"}, "run_times": {"this_property": ["r²SCAN relaxation in a fixed cell for the elastic constants, 2 runs (9 atoms, 147 k-points): 12 s (4 steps) and 20 s (5 steps) on 16 vCPUs (AMD EPYC).", "r²SCAN relaxation in a fixed cell for the elastic constants, 3 runs (9 atoms, 147 k-points): from 10 s (3 steps) to 38 s (5 steps) on 4 vCPUs (AMD EPYC), summing to 82 s.", "Together these used 14 vCPU-minutes."]}}